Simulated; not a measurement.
{"formula": "SiAs2", "space_group": "Pa-3", "property": "relaxed structure and ground state", "method": {"name": "rev-vdW-DF2", "program": "VASP 6.6.1", "in_general": "The crystal is relaxed with density functional theory in VASP, a plane-wave PAW code, using rev-vdW-DF2, a nonlocal van der Waals functional, with spin. DFT starts from a learned potential's guess (PET-MAD or PET-OMat) where that lies near the starting structure, and from the starting structure too where the guess goes far. A few collinear magnetic orders are tried wherever a moment survives, and the relaxation keeps the starting symmetry unless such an order lowers it. All this is at 0 K, for perfectly ordered crystals, without zero-point energy, spin–orbit coupling or a Hubbard U. VASP gives the energies, forces and stresses, and our own optimiser moves the atoms and the cell, with the stress corrected for the finite cutoff."}, "values": {"volume_Å3_per_atom": 18.78, "density_g_per_cm3": 5.25, "formation_energy_eV_per_atom": 0.036, "band_gap_eV": 0.0, "magnetic_order": "none"}, "structure": {"cell": {"a": 6.085}, "sites": [["Si", "4a", 0, 0, 0], ["As", "8c", 0.3846, 0.3846, 0.3846]], "relaxed_in": "rev-vdW-DF2", "starting_structure": "a calculated one from the Materials Project", "before_relaxation": {"space_group": "Pa-3", "cell": {"a": 6.104}, "sites": [["Si", "4a", 0, 0, 0], ["As", "8c", 0.3843, 0.3843, 0.3843]]}}, "notes_on_the_results": {"notes": ["Relaxed SiAs₂: space group Pa-3, 12 atoms in the primitive cell, 18.78 Å³ per atom, 5.25 g/cm³", "Neighbours: Si has 6 As at 2.54 Å [SiAs₆ octahedron, angles 86 to 94°]. As has 1 As at 2.43 Å and 3 Si at 2.54 Å.", "Formation energy: 0.036 eV per atom, from Si (space group Fd-3m) and grey As (space group R-3m).", "Magnetism: no moments survive from a start with parallel spins.", "Band gap (rev-vdW-DF2): none, so it is a metal. Its electrons could fill whole bands, but these overlap the next by at least 0.88 eV. The density of states at the Fermi level, averaged over about 0.1 eV, is 0.20 per eV per atom."]}, "run_times": {"this_calculation": ["VASP, rev-vdW-DF2 single point, 2 runs (12 atoms): 27 s (3×3×3 k-mesh, spin-polarised, light settings) and 62 s (250 k-points) on 16 vCPUs (AMD EPYC).", "The learned potential PET-OMat, finite-difference Hessian to precondition DFT's relaxation (12 atoms): 11 s on 4 vCPUs (Intel Xeon).", "VASP, rev-vdW-DF2 relaxation (12 atoms, 5×5×5 k-mesh, 4 steps): 2.5 min on 16 vCPUs (AMD EPYC).", "VASP, rev-vdW-DF2 single point with band energies (12 atoms, 250 k-points, bands at 35 k-points): 91 s on 16 vCPUs (AMD EPYC).", "Together these used 89 vCPU-minutes."]}}